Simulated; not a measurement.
{"formula": "Pd6GaBi", "space_group": "P4/mmm", "property": "optical response and colour of a metal", "method": {"name": "r²SCAN", "program": "dft", "known_error": "In our tests on 21 metals, its reflectance near 633 nm missed the measured one by 4 percentage points in the median, but by 19 to 28 in copper, TiN and AuAl₂, and in an earlier test by 38 in VN."}, "notes": ["The spectrum is that of independent particles, without local fields or spin–orbit coupling. The free electrons' damping isn't calculated, but taken as 0.1 eV. The transitions between bands are smeared by 0.1 eV, and their lifetimes, which would smooth peaks and dips, are left out.", "A reflectance is a flat surface's at normal incidence, and the colour is that of its mirror reflection in daylight. They and ε are means over polarisations. The film is free-standing and has that mean ε, and the sunlight is AM1.5G. The sphere is far smaller than the wavelength, and a value for a range is a mean over photon energy.", "The lowest plasmon is taken as the first energy at which ε₁ rises through zero with an ε₂ under 2, or under 5 if that zero is sharp."], "values": {"unscreened_plasma_energy_of_free_electrons_eV": 2.12, "least_unscreened_plasma_energy_over_polarisations_eV": 2.04, "polarisation_of_plasmon_and_onset": "none, as they are those of the mean ε", "lowest_plasmon_eV": null, "interband_onset_eV": null, "reflectance_percent": {"450 nm": 66, "550 nm": 67, "633 nm": 67, "650 nm": 66}, "permittivity_at_633_nm": {"ε1": -5.0, "ε2": 43}, "interband_ε2": {"0.5 eV": 41, "0.75 eV": 38, "1 eV": 41, "1.25 eV": 54, "1.5 eV": 47, "2 eV": 41, "3 eV": 14, "5 eV": 6.0}, "plasmonic_quality_−ε1/ε2_at_633_nm": 0.12, "colour_CIELAB": {"L*": 86, "a*": 0, "b*": 1, "C*": 1}, "sunlight_absorbed_by_an_opaque_piece_percent": 36, "daylight_through_a_10_nm_film_percent": 12, "width_of_hyperbolic_range_eV": 0.0, "absorption_of_a_small_sphere_in_water_um2_per_um3": {"400 to 700 nm": 11, "700 to 1350 nm": 2.6}, "mean_interband_ε2_from_800_to_2500_nm": 45}, "structure": {"cell": {"a": 4.01, "c": 7.911}, "sites": [["Pd", "1a", 0, 0, 0], ["Pd", "1b", 0, 0, 0.5], ["Pd", "4i", 0, 0.5, 0.2343], ["Ga", "1c", 0.5, 0.5, 0], ["Bi", "1d", 0.5, 0.5, 0.5]], "relaxed_in": "r²SCAN", "starting_structure": "a calculated one from the Alexandria database"}, "ground_state": {"method": "r²SCAN", "program": "dft", "energy_above_hull_meV_per_atom": 7, "magnetic_order": "none"}, "notes_on_the_results": {"notes": ["The free electrons' plasma energy is 2.12 eV (2.2 across c and 2.0 along c). The mean ε₁ first rises through zero at 0.23 eV, but with an ε₂ of 76 that is too damped to count as a plasmon. The mean ε has no plasmon up to 24 eV.", "Up to 8 eV, the mean ε₂ of the transitions between bands has a local peak of 55 at 1.3 eV. It is already over 1 at 0.3 eV, the lowest energy that is looked at, so no onset is given.", "The absorption of a small sphere of it in water has no strong, clear peak between 0.5 and 5 eV, but rises to 77 μm² per μm³ by 5 eV. The sphere's plasmon needs ε₁ near −3.5 and a small ε₂.", "From 1.78 eV to 1.93 eV, ε₁ is negative for one polarisation and positive for another, and that is the widest of several such stretches. But to count as hyperbolic it has to be larger in size than ε₂ in both, and no such range is 0.05 eV wide. Within that stretch it comes nearest at 1.89 eV, where ε is −3.5 + 40i across c and 4.9 + 51i along c."]}, "run_times": {"this_property": ["r²SCAN single point with independent-particle optics (8 atoms, 486 k-points, 138 bands, k·p interpolation between the k-points): 1.8 min on 4 vCPUs (AMD EPYC)."]}}